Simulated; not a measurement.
{"formula": "LaYRh4Sn2", "space_group": "P-6m2", "property": "plasma frequency and Fermi velocity", "method": {"name": "r²SCAN", "program": "The DFT code and BoltzTraP2 26.3.1", "known_error": "In our tests on 28 metals, its plasma frequencies missed the measured ones by 13% in the median and were mostly too high, most of all in the magnets Fe and FeSn, at 1.7 and 2.6 times the measured."}, "notes": ["BoltzTraP2 interpolated the bands from 680 irreducible k-points. The sums over the Fermi surface are at 300 K, without spin–orbit coupling. The plasma frequency is Drude's, unscreened. All electrons are taken to have one mean free path λ, which isn't calculated. Correlations that make electrons heavier are left out."], "values": {"plasma_frequency_eV": 3.87, "rms_fermi_velocity_1e5_m_per_s": 4.81, "resistivity_times_mean_free_path_1e-16_ohm_m2": 16.6, "lowest_plasma_frequency_eV": 3.08, "highest_plasma_frequency_eV": 4.2, "resistivity_times_mean_free_path_along_best_axis_1e-16_ohm_m2": 14.3, "resistivity_times_mean_free_path_along_worst_axis_1e-16_ohm_m2": 24.9}, "structure": {"cell": {"a": 4.476, "c": 9.301}, "sites": [["La", "1a", 0, 0, 0], ["Y", "1d", "1/3", "2/3", 0.5], ["Rh", "2g", 0, 0, 0.3367], ["Rh", "2h", "1/3", "2/3", 0.1802], ["Sn", "2i", "2/3", "1/3", 0.2627]], "relaxed_in": "r²SCAN", "starting_structure": "a calculated one from the Open Quantum Materials Database"}, "ground_state": {"method": "r²SCAN", "program": "dft", "energy_above_hull_meV_per_atom": 40, "magnetic_order": "none"}, "notes_on_the_results": {"notes": ["The plasma frequency is 4.20 eV in the ab plane and 3.08 along c, with a root mean square of 3.87. On their own k-mesh, these sums have 0.50 states per eV and atom at the Fermi level.", "The resistivity times λ is 14.3 × 10⁻¹⁶ Ω m² in the ab plane and 24.9 along c, with a harmonic mean of 16.6."]}, "run_times": {"this_property": ["r²SCAN single point with band energies, 2 runs (8 atoms, 405 k-points): 25 s (bands at 48 k-points) and 33 s (bands at 108 k-points) on 4 vCPUs (AMD EPYC).", "r²SCAN single point with band energies, 5 runs (8 atoms, 405 k-points): from 11 s (bands at 288 k-points) to 26 s (bands at 320 k-points) on 16 vCPUs (AMD EPYC), summing to 1.8 min.", "BoltzTraP2, band interpolation and Boltzmann transport, 4 runs (8 atoms, 6 bands): from 4 s (48 irreducible k-points) to 8 s (680 irreducible k-points) on 4 vCPUs (AMD EPYC), summing to 22 s.", "Together these used 33 vCPU-minutes."]}}